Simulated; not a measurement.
{"formula": "V3WIr4", "space_group": "Pmmm", "property": "plasma frequency and Fermi velocity", "method": {"name": "r²SCAN", "program": "The DFT code and BoltzTraP2 26.3.1", "known_error": "In our tests on 28 metals, its plasma frequencies missed the measured ones by 13% in the median and were mostly too high, most of all in the magnets Fe and FeSn, at 1.7 and 2.6 times the measured."}, "notes": ["BoltzTraP2 interpolated the bands from 16120 irreducible k-points. The sums over the Fermi surface are at 300 K, without spin–orbit coupling. The plasma frequency is Drude's, unscreened. All electrons are taken to have one mean free path λ, which isn't calculated. Correlations that make electrons heavier are left out.", "These are the figures of the magnetic order that is given, and can change much with that order."], "caution": "The crystal's structure or ground state is in some doubt; see the notes after the results.", "values": {"plasma_frequency_eV": 5.69, "rms_fermi_velocity_1e5_m_per_s": 4.49, "resistivity_times_mean_free_path_1e-16_ohm_m2": 7.68, "lowest_plasma_frequency_eV": 4.82, "highest_plasma_frequency_eV": 6.14, "resistivity_times_mean_free_path_along_best_axis_1e-16_ohm_m2": 6.59, "resistivity_times_mean_free_path_along_worst_axis_1e-16_ohm_m2": 10.3}, "structure": {"cell": {"a": 3.73, "b": 3.886, "c": 7.732}, "sites": [["V", "1a", 0, 0, 0], ["V", "2r", 0, 0.5, 0.2489], ["W", "1c", 0, 0, 0.5], ["Ir", "1f", 0.5, 0.5, 0], ["Ir", "1h", 0.5, 0.5, 0.5], ["Ir", "2s", 0.5, 0, 0.2477]], "relaxed_in": "r²SCAN", "starting_structure": "a calculated one from the Alexandria database"}, "ground_state": {"method": "r²SCAN", "program": "dft", "energy_above_hull_meV_per_atom": 50, "magnetic_order": "antiferromagnetic"}, "notes_on_the_results": {"notes": ["The plasma frequency is 6.14 eV along a, 6.02 along b and 4.82 along c, with a root mean square of 5.69. On their own k-mesh, these sums have 0.86 states per eV and atom at the Fermi level.", "The resistivity times λ is 6.59 × 10⁻¹⁶ Ω m² along b, 7.04 along a and 10.3 along c, with a harmonic mean of 7.68.", "The remaining notes are on the crystal's structure and ground state.", "DFT often gives a metal weak moments that the real one lacks, so this one's may not be real."]}, "run_times": {"this_property": ["r²SCAN single point with band energies, 90 runs (16 atoms, 400 k-points, spin-polarised): from 46 s (bands at 75 k-points) to 4.0 min (bands at 355 k-points) on 16 vCPUs (Intel Xeon), summing to 3.0 h.", "BoltzTraP2, band interpolation and Boltzmann transport, 5 runs (16 atoms): from 6 s (38 bands, 75 irreducible k-points) to 67 s (40 bands, 2,925 irreducible k-points) on 4 vCPUs (AMD EPYC), summing to 1.9 min.", "BoltzTraP2, band interpolation and Boltzmann transport, 2 runs (16 atoms, 40 bands): 3.5 min (7,800 irreducible k-points) and 17 min (16,120 irreducible k-points) on 32 vCPUs.", "Together these used 59 vCPU-hours."]}}